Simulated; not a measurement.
{"molecule": "C2Cl4", "what": "The cross section and rate for the ionisation of tetrachloroethylene by electrons, with its polarisability, in the gas", "formula": "C2Cl4", "smiles": "ClC(Cl)=C(Cl)Cl", "about": "Each species is calculated as one molecule in vacuum, in its lowest form found. Molecules are chosen to fill series, and some have never been made.", "series": ["The ions of chloroethylenes, in the gas"], "method": {"structure": "The lowest form found of the neutral, a singlet, from starts that the learned potential OrbMol-v2 proposed. It was relaxed in ωB97X-D3(BJ), in PySCF.", "cross_section": "The binary-encounter-Bethe (BEB) model of Kim and Rudd (Phys. Rev. A 50, 3954), a formula with no fitted constant, on the binding and kinetic energies of Hartree–Fock orbitals from PySCF 2.15.1. Those are in def2-TZVP. The level with the largest share (97%) of the orbital that ωB97X-D3(BJ)'s ion lacks is moved to ωB97M-V's vertical ionisation energy, as is any that lies above that, and the others keep Hartree–Fock's energies, which are often too deep. The rates depend strongly on those levels, so they're rougher than the peak. It's the total over all the ions that a collision gives, but leaves out excitation followed by autoionisation. Orbitals of like energies are listed together. Atoms beyond Ne have that basis uncontracted, and SBKJC core potentials, after Huo and Kim (Chem. Phys. Lett. 319, 576). Ionisation from those cores is left out.", "on_G₀W₀'s_levels": "The same sum, on ωB97X-D3(BJ)'s orbitals in that basis, with their binding energies from PySCF's G₀W₀ (density-fitted, by analytic continuation), and with no level moved. Each estimates a band of the photoelectron spectrum, without spin–orbit coupling, though beyond about 20 eV a real band often breaks up into satellites. Levels that DFT puts deeper than 40 eV only keep DFT's energies, and are marked so. A level's make-up is Löwdin's, in the free atoms' orbitals.", "dipole_and_polarisability": "ωB97M-V without its VV10 term, in PySCF, with all electrons in x2c-TZVPPall and diffuse functions. The polarisability is the electronic part alone, from the dipole in small static fields."}, "checks_against_measurements": ["On 13 measured peak cross sections of main-group molecules (etchants, CO2 and halides of Si, Ga, Ge and Sn), BEB on Hartree–Fock's levels is off by a mean of 1.54 Å² (20.6%), and it misses the limits that were set beforehand (20% in values, 50% in their differences, and 85% of those with the right sign). Its mean signed error is -9.8%, and its largest is 3.71 Å². Its differences between related molecules are 38% off, and 10 of the 11 that are clearly not zero have the right sign. On those 13, BEB on G₀W₀'s levels is off by 22.7%, and misses the limits too. On 7 more (alcohols, oxides of nitrogen and C2H2), which are too few to judge, the two are off by 12.5% and 20.6%, or 16.1% and 19.5% with a rough value for SiMe4.", "The rates, and the cross sections away from the peak, aren't checked.", "On 240 measured photoelectron bands up to 20 eV, of 50 small closed-shell molecules with no metal (matched in order), G₀W₀ is off by a mean of 0.24 eV (1.6%) and at most 1.0 eV, which passes the limit of 3% that was set beforehand. On 58 measured first bands of closed shells, many with heavy atoms, G₀W₀ is off by a mean of 0.15 eV (1.3%) and at most 0.5 eV, which passes the limit of 3% that was set beforehand. Radicals' aren't checked.", "On 16 measured polarisabilities (of hydrides, halides, three metallocenes and OsO4), ωB97M-V is off by a mean of 0.31 Å³ (3.6%), which passes the limit of 6% that was set beforehand, as do its trends. Its mean signed error is -2.2%, and its largest is 0.93 Å³. Its differences between related molecules are 11% off, and 23 of the 23 that are clearly not zero have the right sign."], "vertical_ionisation_energy_eV": {"ωB97M-V": 9.32, "PBE0-D3(BJ)": 9.22, "r²SCAN-D4": 9.06, "B2GP-PLYP-D3(BJ)": 9.36, "CCSD(T)": 9.55}, "Hartree–Fock_orbitals_[binding_eV,kinetic_eV,electrons]": [[9.9, 32.0, 2, "moved to the ionisation energy"], [12.2, 27.6, 2], [13.2, 25.0, 4], [13.6, 24.3, 4], [13.9, 26.8, 2], [14.5, 23.0, 2], [15.8, 29.8, 2], [16.9, 22.9, 2], [18.4, 27.6, 4], [20.5, 31.2, 2], [26.8, 35.0, 2], [30.3, 16.9, 2], [31.1, 16.0, 2], [32.6, 18.9, 2], [34.6, 25.4, 2], [309.8, 436.1, 4]], "BEB_cross_section_Å²": {"10 eV": 0.105, "12 eV": 0.427, "15 eV": 1.67, "20 eV": 4.99, "30 eV": 9.92, "50 eV": 14.1, "70 eV": 15.0, "100 eV": 14.6, "200 eV": 11.5, "500 eV": 6.64, "1000 eV": 4.0}, "its_peak": {"eV": 74, "Å²": 15.0}, "BEB_rate_coefficient_for_Maxwellian_electrons_m³_per_s": {"kT = 2 eV": {"value": 2.9e-16, "with_the_methods'_highest_and_lowest_ionisation_energies": [2.7e-16, 3.3e-16]}, "kT = 3 eV": {"value": 2.5e-15, "with_the_methods'_highest_and_lowest_ionisation_energies": [2.4e-15, 2.7e-15]}, "kT = 5 eV": {"value": 1.8e-14, "with_the_methods'_highest_and_lowest_ionisation_energies": [1.7e-14, 1.8e-14]}, "kT = 10 eV": {"value": 9.8e-14, "with_the_methods'_highest_and_lowest_ionisation_energies": [9.7e-14, 1e-13]}}, "on_G₀W₀'s_levels": {"G₀W₀_levels_[binding_eV,kinetic_eV,electrons,make-up]": [[9.6, 32.8, 2, "60% Cl 3p, 38% C 2p"], [11.5, 27.8, 2, "100% Cl 3p"], [12.4, 25.1, 4, "100% Cl 3p"], [12.7, 24.5, 4, "98% Cl 3p"], [13.0, 27.2, 2, "93% Cl 3p"], [13.6, 23.4, 2, "85% Cl 3p"], [14.9, 30.1, 2, "73% Cl 3p, 20% C 2p"], [15.4, 23.7, 2, "56% C 2p, 40% Cl 3p"], [17.1, 28.0, 4, "52% Cl 3p, 30% C 2p"], [18.7, 31.6, 2, "49% Cl 3p, 27% Cl 3s"], [23.2, 35.8, 2, "38% Cl 3s, 34% C 2p"], [25.7, 17.2, 2, "83% Cl 3s"], [26.4, 16.2, 2, "71% Cl 3s, 27% C 2p"], [27.7, 19.5, 2, "62% Cl 3s, 20% C 2p"], [29.4, 25.4, 2, "46% Cl 3s, 45% C 2s"], [283.4, 435.6, 4, "99% C 1s", "DFT's"]], "BEB_cross_section_Å²": {"10 eV": 0.0611, "12 eV": 0.412, "15 eV": 2.24, "20 eV": 6.15, "30 eV": 11.6, "50 eV": 16.1, "70 eV": 16.9, "100 eV": 16.3, "200 eV": 12.6, "500 eV": 7.27, "1000 eV": 4.37}, "its_peak": {"eV": 71, "Å²": 16.9}, "BEB_rate_coefficient_for_Maxwellian_electrons_m³_per_s": {"kT = 2 eV": 3.4e-16, "kT = 3 eV": 3.1e-15, "kT = 5 eV": 2.1e-14, "kT = 10 eV": 1.2e-13}, "agreement": "Its first level, at 9.57 eV, is 3% above ωB97M-V's vertical ionisation energy. Its peak is 13% above that on Hartree–Fock's levels, and its rate at kT = 3 eV is 22% above theirs."}, "in_ωB97M-V": {"dipole_moment_D": 0.0, "mean_polarisability_Å³": 12.4}, "atoms_in_ωB97X-D3(BJ)_Å": "Cl 0.000 0.000 0.000; C 0.872 1.106 -0.966; Cl -0.061 1.990 -2.090; C 2.191 1.269 -0.849; Cl 3.124 0.381 0.271; Cl 3.062 2.378 -1.811", "run_times": ["ωB97X-D3(BJ) relaxations of a neutral species, with its vibrations, and its single points in four functionals and with spin–orbit coupling, and its ions at that structure, its Hartree–Fock orbitals and its dipole in small fields, in PySCF (6 atoms): 487 s on 4 vCPUs (AMD EPYC).", "ωB97X-D3(BJ) single points of a neutral and its cation, with the neutral's Hartree–Fock orbitals and G0W0 levels, in PySCF (6 atoms): 79 s on 4 vCPUs (AMD EPYC)."]}